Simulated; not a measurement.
{"series": "Interstitial F, in a stack of amorphous HfO₂ between Ru(0001) electrodes, by its depth", "what_changes": "its depth", "about": "These values are gathered from the members' own records, and the series may have further members that aren't given here. A pair of members is compared in the methods that have both. The methods disagree on it if two put it in opposite orders, each by more than any stated margin, and it's otherwise too close to tell if one is within that margin. Signs are counted likewise. A percentage is null where the mean size is within the margin. Agreement between methods doesn't show that they're right.", "quantities": [{"quantity": "the formation energy at the electrode's Fermi level, with atoms from their elements, in eV"}, {"quantity": "the shift of the electron barrier at the nearer interface, in eV", "methods_and_checks": ["Plane-wave PAW DFT, with waves that fade out about a cutoff of 510 eV and end at 561, a shifted 2×2×1 k-mesh and 0.2 eV of Gaussian smearing, extrapolated to none. The meta-GGA r²SCAN relaxed all the atoms, and so did the screened hybrid HSE06 for a defect that was put over 3.5 Å into the oxide. The other values, with the meta-GGA LAK's and the GGA PBEsol's, are single points on r²SCAN's structures. Each functional's last run had a search for lower electronic states, and a free spin unless a note says otherwise. A hybrid gives the oxide the widest gap of these, and is the least suited to the metal. Against 10 measured barriers for electrons, in stacks with stoichiometric interfaces, HSE06 was 1.34 eV off on average (42% of their size), mostly too low. That failed our check, as it did no better between like cases than predicting no change. Against 8 measured barriers for electrons, in stacks with oxidised interfaces, HSE06 was 0.80 eV off on average (25% of their size), mostly too low. That failed our check, as it did no better between like cases than predicting no change. A defect's shift of the barrier had the measured sign in 9 of 9 cases in HSE06, as a median over sites, though 7 of those medians were under 0.1 eV. No formation energy or size of a shift was checked. The members also differ in their sites' own bonding. The cell is neutral, so any charge on the defect comes from the electrodes, whose Fermi level sets it. Every value is for this cell's 10.5 × 10¹³ defects per cm², with no correction to a lone defect. Inside the oxide that density favours smaller charges, lowers a positive defect's levels and raises a negative one's. No value has vibrations or temperature. "], "members": [{"member": "2.7 Å inside the electrode from interface 1", "note": "With a free spin HSE06 makes a false magnet of this electrode (0.26 μB on its average atom), so its values here have no spin. In LAK the spins of far atoms differ from the clean stack's, which adds noise to that energy.", "HSE06": 0.05, "LAK": 0.04, "r²SCAN": 0.03, "PBEsol": 0.03}, {"member": "2.1 Å from the electrode's outer plane at interface 1", "note": "In r²SCAN the bonding also changed over 5 Å from the defect (O113–Hf160, Hf138–O143, Hf98–O143 and O113–Hf146), which is particular to this model, and the bands' shifts include that dipole. Atoms there moved by up to 1.3 Å, so in another cell the energy could differ by half an eV or more. The barrier's shift is this form's, and not the defect's in general. In r²SCAN another form, in which no atom has left its site, is 0.65 eV higher, and at this cell's density shifts it by +0.08 eV instead of −0.08. With a free spin HSE06 makes a false magnet of this electrode (0.26 μB on its average atom), so its values here have no spin. In LAK the spins of far atoms differ from the clean stack's, which adds noise to that energy.", "HSE06": -0.1, "LAK": -0.09, "r²SCAN": -0.08, "PBEsol": -0.08}], "agreement": {"margin": 0.02, "all methods": {"on_each_member's_sign": {"agree": 2, "disagree": 0}, "on_each_pair's_order": {"agree": 1, "disagree": 0}}, "LAK against HSE06": {"on_each_member's_sign": {"agree": 2, "disagree": 0}, "on_each_pair's_order": {"agree": 1, "disagree": 0}, "mean_difference": 0.0, "mean_absolute_difference_as_percent_of_the_mean_size": 13.3, "mean_absolute_difference_in_changes_between_members_as_percent_of_their_mean_size": 13.3}, "r²SCAN against HSE06": {"on_each_member's_sign": {"agree": 2, "disagree": 0}, "on_each_pair's_order": {"agree": 1, "disagree": 0}, "mean_difference": 0.0, "mean_absolute_difference_as_percent_of_the_mean_size": 26.7, "mean_absolute_difference_in_changes_between_members_as_percent_of_their_mean_size": 26.7}, "PBEsol against HSE06": {"on_each_member's_sign": {"agree": 2, "disagree": 0}, "on_each_pair's_order": {"agree": 1, "disagree": 0}, "mean_difference": 0.0, "mean_absolute_difference_as_percent_of_the_mean_size": 26.7, "mean_absolute_difference_in_changes_between_members_as_percent_of_their_mean_size": 26.7}}}]}